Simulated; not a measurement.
{"formula": "Ca2MgIr4Ga3", "space_group": "P-4m2", "property": "orbital make-up of the electronic states", "method": {"name": "r²SCAN, with Löwdin's projections of the states", "program": "our DFT code", "known_error": "In our tests on 61 crystals, our DFT code and VASP agreed within 0.05 eV on a centre and 1 point on a share nine times in ten, but another choice of orbitals often changes a share by 10 to 60% of itself, and typically moves a centre by 0.1 eV, or by 0.3 for an early metal's d and 0.7 for a metal's p."}, "notes": ["Our DFT code projects the states on free atoms' orbitals, made orthogonal by Löwdin's method, and our own script averages over energy, so counts and shares are approximate.", "A shell's centre is the mean energy of the middle 80% of its filled states, over all its element's atoms, and its marks are the means around their 10% and 90% points. Its count includes its share of the bonds, so a formally empty shell has one too.", "Energies are from the Fermi level, and states are counted down to −12 eV, or −17 for Ga 4s and Ga 4p. A shell may have gaps between its marks, so its centre is a mean and needn't be a level. Weight in a distant band can pull a mark far out, and the centre too.", "Densities of states are of both spins, and are converged to about 5%, except beside narrow peaks and in dips. Those at the Fermi level are averaged over about 0.1 eV, so beside a steep edge they take in its tail.", "The rest of the states lies in shells that aren't named, such as most elements' outer s, or in no orbital, as between the atoms. Most metals' empty p shells aren't projected on, so their neighbours' counts and shares take in part of that weight.", "The empty d shell of Ca is projected on for the shares, and not for the counts.", "The d shell of Ca is wide enough to take in part of the neighbours' states, so its weight at the Fermi level can be too high.", "These states are calculated without spin–orbit coupling, which would split Ir 5d."], "values": {"filled_shells": {"Ir 5d": {"electrons_per_atom": 8.4, "centre_eV": -2.14, "lower_mark_eV": -4.0, "upper_mark_eV": -0.9}, "Ga 4s": {"electrons_per_atom": 1.3, "centre_eV": -6.9, "lower_mark_eV": -8.4, "upper_mark_eV": -2.6}, "Ga 4p": {"electrons_per_atom": 2.4, "centre_eV": -3.21, "lower_mark_eV": -5.3, "upper_mark_eV": -0.9}}, "states_at_the_fermi_level_per_eV_per_atom": 0.31, "mean_states_per_eV_per_atom_in_ranges_from_the_fermi_level": {"−1.5 to 0 eV": 0.9, "−0.3 to 0 eV": 0.39, "0 to 0.3 eV": 0.28, "0 to 1.5 eV": 0.34}, "shares_at_the_fermi_level_percent": {"Ir 5d": 52, "Ga 4p": 24, "Ca 3d": 7, "Ga 4s": 4, "the rest": 12}, "states_at_the_fermi_level_per_eV_per_atom_of_its_element": {"Ca 3d": 0.12, "Ir 5d": 0.4, "Ga 4s": 0.045, "Ga 4p": 0.25}}, "structure": {"cell": {"a": 4.188, "c": 10.469}, "sites": [["Ca", "2g", 0, 0.5, 0.2608], ["Mg", "1a", 0, 0, 0], ["Ir", "1c", 0.5, 0.5, 0.5], ["Ir", "1d", 0, 0, 0.5], ["Ir", "2g", 0, 0.5, 0.861], ["Ga", "1b", 0.5, 0.5, 0], ["Ga", "2g", 0, 0.5, 0.6267]], "relaxed_in": "r²SCAN", "starting_structure": "a calculated one from the Alexandria database"}, "ground_state": {"method": "r²SCAN", "program": "our DFT code", "energy_above_hull_meV_per_atom": 30, "magnetic_order": "none"}, "notes_on_the_results": {"notes": ["Within 1.5 eV of the Fermi level the density of states, per eV and atom and averaged over about 0.1 eV, is highest (2.43) at −1.45 eV. It stays above half of that from −1.63 to −1.27 eV, which reaches beyond those 1.5 eV. Within 1.5 eV of the Fermi level it is lowest (0.27) at +0.15 eV."]}, "run_times": {"this_property": ["Our DFT code, r²SCAN single point with density of states, 2 runs (10 atoms, 324 k-points, 1,792-point k-mesh for the density of states): 39 to 48 s each on 16 vCPUs (Intel Xeon).", "Of these, the runs added for the analysis of the shells (methods run: r²SCAN) used 10 vCPU-minutes.", "Of these, the runs added for the analysis of the Fermi level (methods run: r²SCAN) used 13 vCPU-minutes.", "A calculation may also rest on runs that weren't added for it."]}}